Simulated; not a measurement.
{"formula": "ScZn2", "space_group": "Imma", "property": "Bader charges", "method": {"name": "r²SCAN, with Bader's analysis of the density", "program": "our DFT code", "known_error": "In our tests on over 100 crystals, our DFT code's and VASP's mean charges of an element differed by 0.01 e in the median, and by about 0.3 e at most, in perchlorates, where our DFT code's match a calculation with all the electrons."}, "notes": ["A Bader charge is not an oxidation state: in a salt it's usually smaller, and in an alloy it also counts how the atoms share the space.", "Our own script averages the atoms' charges, and gives any maximum of the density on a bond between two like atoms of a non-metal or metalloid to those atoms.", "Electrons between the atoms, as in an electride, count as an atom's unless the density has a maximum there."], "structure": {"cell": {"a": 4.286, "b": 6.484, "c": 7.392}, "sites": [["Sc", "4e", 0, 0.25, 0.0182], ["Zn", "8h", 0, 0.0298, 0.6662]], "relaxed_in": "r²SCAN", "starting_structure": "a calculated one from the Open Quantum Materials Database"}, "values": {"mean_charges_e": {"Sc": 1.54, "Zn": -0.77}, "mean_basin_volumes_Å3": {"Sc": 12.0, "Zn": 19.7}}, "ground_state": {"method": "r²SCAN", "program": "our DFT code", "energy_above_hull_meV_per_atom": 0, "magnetic_order": "none"}, "run_times": {"this_property": ["Our DFT code, r²SCAN single point with Bader charges (6 atoms, 864 k-points): 37 s on 4 vCPUs (Intel Xeon)."]}}